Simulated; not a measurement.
{"formula": "La7Co2Sn3", "space_group": "Cmmm", "property": "plasma frequency and Fermi velocity", "method": {"name": "r²SCAN", "program": "The DFT code and BoltzTraP2 26.3.1", "known_error": "In our tests on 28 metals, its plasma frequencies missed the measured ones by 13% in the median and were mostly too high, most of all in the magnets Fe and FeSn, at 1.7 and 2.6 times the measured."}, "notes": ["BoltzTraP2 interpolated the bands from 292 irreducible k-points. The sums over the Fermi surface are at 300 K, without spin–orbit coupling. The plasma frequency is Drude's, unscreened. All electrons are taken to have one mean free path λ, which isn't calculated. Correlations that make electrons heavier are left out.", "The remaining notes are on the crystal's structure and ground state.", "r²SCAN puts the magnetic metals Cr, Fe and Co too low in energy beside many of their compounds, so one that has been made can seem unstable, most of all where that element is among its competing phases."], "structure": {"cell": {"a": 5.231, "b": 27.361, "c": 4.962}, "sites": [["La", "2a", 0, 0, 0], ["La", "4i", 0, 0.2097, 0], ["La", "4i", 0, 0.3959, 0], ["La", "4j", 0, 0.0984, 0.5], ["Co", "4i", 0, 0.102, 0], ["Sn", "2c", 0.5, 0, 0.5], ["Sn", "4j", 0, 0.3104, 0.5]], "relaxed_in": "r²SCAN", "starting_structure": "a calculated one from the Alexandria database"}, "values": {"plasma_frequency_eV": 2.3, "rms_fermi_velocity_1e5_m_per_s": 3.78, "resistivity_times_mean_free_path_1e-16_ohm_m2": 38.8, "lowest_plasma_frequency_eV": 0.9, "highest_plasma_frequency_eV": 3.34, "resistivity_times_mean_free_path_along_best_axis_1e-16_ohm_m2": 20.3, "resistivity_times_mean_free_path_along_worst_axis_1e-16_ohm_m2": 166}, "ground_state": {"method": "r²SCAN", "program": "dft", "energy_above_hull_meV_per_atom": 84, "magnetic_order": "none"}, "notes_on_the_results": {"notes": ["The plasma frequency is 3.34 eV along a, 1.96 along c and 0.90 along b, with a root mean square of 2.30. On their own k-mesh, these sums have 0.42 states per eV and atom at the Fermi level.", "The resistivity times λ is 20.3 × 10⁻¹⁶ Ω m² along a, 45.5 along c and 166 along b, with a harmonic mean of 38.8."]}, "run_times": {"this_property": ["r²SCAN single point with band energies, 5 runs (12 atoms, 128 k-points): from 23 s (bands at 125 k-points) to 59 s (bands at 320 k-points) on 16 vCPUs (AMD EPYC), summing to 3.4 min.", "BoltzTraP2, band interpolation and Boltzmann transport, 3 runs (12 atoms): from 2 s (9 bands, 125 irreducible k-points) to 3 s (9 bands, 292 irreducible k-points) on 4 vCPUs (Intel Xeon), summing to 8 s.", "Together these used 54 vCPU-minutes."]}}